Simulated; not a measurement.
{"formula": "FrPuF6", "space_group": "R-3", "property": "magnetic ground state among collinear orders", "method": {"name": "r²SCAN", "program": "dft", "known_error": "On compounds of Ce, Yb and the actinides in our tests, it told rightly whether a magnet has a net moment or is an antiferromagnet in 29 of 41, and gave moments to 30 of 43 that have no magnetic order."}, "notes": ["The moments are spins alone, and a site's is that within a sphere whose radius is about 0.4 of its atom's shortest bond.", "The values with spin–orbit coupling rest on a further run, with no atom moved and the spins started along c. All the others leave it out. A small change in an actinide's spin doesn't show that the coupling matters little.", "Nearly all the compounds of Fr from which the hull is built are copies of like elements' compounds, so a missing competing phase is likelier than usual.", "A partly filled 5f shell has several states in r²SCAN, and a calculation can end in one that is up to 0.1 eV per atom above the lowest, with another gap and another ranking of the magnetic orders.", "The moments on plutonium are the spins alone, without the orbital moment, which opposes the spin and is usually as large or larger. The real moments on plutonium, and their order, may be quite different, or they may vanish.", "r²SCAN puts the filled 5f levels of plutonium too high and the empty ones too low, so the real gap may be much wider than r²SCAN's, as it was by 1.5 to 2 eV in our tests of three dioxides."], "caution": "Some of these results are doubtful; see the notes after them.", "structure": {"cell": {"a": 8.12, "c": 8.43}, "sites": [["Fr", "3a", 0, 0, 0], ["Pu", "3b", 0, 0, 0.5], ["F", "18f", 0.0451, 0.2227, 0.6459]], "relaxed_in": "r²SCAN", "starting_structure": "a guess, made by putting other elements into another crystal's structure, with its cell estimated from like compounds, by learned potentials and a fit to DFT's volumes"}, "values": {"magnetic_order": "ferromagnetic", "kind_of_order_is_decided_in_this_method": false, "net_moment_μB_per_formula_unit": 3.0, "magnetisation_T": 0.22, "site_moments_μB": {"Pu": 2.65}, "with_spin_orbit": {"sizes_of_spin_moments_μB": {"Pu": 2.49}, "net_spin_moment_μB_per_formula_unit": 2.84}, "without_it_on_the_same_k_points": {"sizes_of_spin_moments_μB": {"Pu": 2.65}, "net_spin_moment_μB_per_formula_unit": 3.0}, "list_of_orders": [{"order": "spins opposed in half of the Pu–Pu pairs at 5.47 Å", "energy_meV_per_magnetic_atom": -0.1}, {"order": "spins opposed in all of the Pu–Pu pairs at 5.47 Å", "energy_meV_per_magnetic_atom": -0.1}, {"order": "spins opposed in 1/3 of the Pu–Pu pairs at 5.47 Å", "energy_meV_per_magnetic_atom": 0.0}, {"order": "spins opposed in 2/3 of the Pu–Pu pairs at 5.47 Å", "energy_meV_per_magnetic_atom": 0.0}, {"order": "parallel spins", "energy_meV_per_magnetic_atom": 0}]}, "ground_state": {"method": "r²SCAN", "program": "dft", "energy_above_hull_meV_per_atom": 0}, "notes_on_the_results": {"notes": ["By their coarse meshes of k-points, the list's energies can be several meV off.", "The lowest orders that were compared lie within 1 meV per magnetic atom of each other, so in this method the crystal would order only below about 10 K, if at all, unless other pairs of spins couple more strongly.", "The magnetic order is undecided, since the lowest states are too close to rank with confidence. One of them has opposed spins and no net moment, and the values are for another.", "This is the lowest state found from six collinear starts. The list's distances and energies, per Pu, are from rougher runs with fewer k-points, on the structure relaxed from parallel spins. With the full k-points, and relaxed only where that promised a gain, the best other state lies within 0.1 meV per Pu of it. The list leaves out the state without moments, which lies at +2066."]}}